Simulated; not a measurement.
{"formula": "La6CoRu", "space_group": "R-3", "property": "Bader charges", "method": {"name": "r²SCAN, with Bader's analysis of the density", "program": "our DFT code", "known_error": "In our tests on over 100 crystals, our DFT code's and VASP's mean charges of an element differed by 0.01 e in the median, and by about 0.3 e at most, in perchlorates, where our DFT code's match a calculation with all the electrons."}, "notes": ["A Bader charge is not an oxidation state: in a salt it's usually smaller, and in an alloy it also counts how the atoms share the space.", "Our own script averages the atoms' charges, and gives any maximum of the density on a bond between two like atoms of a non-metal or metalloid to those atoms.", "Electrons between the atoms, as in an electride, count as an atom's unless the density has a maximum there.", "The remaining notes are on the crystal's structure and ground state.", "r²SCAN puts the magnetic metals Cr, Fe and Co too low in energy beside many of their compounds, so one that has been made can seem unstable, most of all where that element is among its competing phases."], "values": {"mean_charges_e": {"La": 0.63, "Co": -1.77, "Ru": -2.04}, "mean_basin_volumes_Å3": {"La": 34.8, "Co": 27.5, "Ru": 33.4}}, "structure": {"cell": {"a": 6.856, "c": 19.859}, "sites": [["La", "18f", 0.0036, 0.3294, 0.0826], ["Co", "3a", 0, 0, 0], ["Ru", "3b", 0, 0, 0.5]], "relaxed_in": "r²SCAN", "starting_structure": "a calculated one from the Alexandria database"}, "ground_state": {"method": "r²SCAN", "program": "our DFT code", "energy_above_hull_meV_per_atom": 79, "magnetic_order": "none"}, "run_times": {"this_property": ["Our DFT code, r²SCAN single point with Bader charges (8 atoms, 432 k-points): 13 s on 16 vCPUs (AMD EPYC)."]}}